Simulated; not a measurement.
{"step": "NiCl2* → NiCl* + Cl*", "covered_by": "Cl*, 7 in the cell, or 7.5 a nm²", "face": "NiAl(110)", "about": "Part of a network of reactions for the thermal atomic layer deposition of NiAl on itself. The slab was cut from the crystal at rev-vdW-DF2's lattice (a = 2.881 Å), and is 6.2 Å thick, with its lowest 50% of atoms held and Al and Ni outermost. In rev-vdW-DF2 it had the lowest surface energy of 8 endings of 5 low-index faces that aren't polar, each in its smallest cell, at chemical potentials midway between those of the film's equilibria with its two neighbouring solids. In rev-vdW-DF2's tests of this slab with Cl, CO and an adatom, a finer k-mesh than the energies' moved an energy of adsorption by up to 0.02 eV (1.2%), a wider cell (where the site was the same) by 0.01 eV (1.1%), and more held layers by 0.04 eV (2.9%), where the percentages are of those energies' mean size.", "method": "Plane-wave PAW DFT in our DFT code. rev-vdW-DF2 made the structures and vibrations, from starts that learned potentials proposed, and r²SCAN+rVV10, optB88-vdW and RPBE are single points on those structures. optB88-vdW is close kin to rev-vdW-DF2, so their agreement shows little. RPBE has no dispersion, so it binds large fragments too weakly, to the slab and to each other. A star marks what is adsorbed. Energies are electronic, with no zero-point energy unless they say so. PET-MAD ran with D3 dispersion. The slab is Al32Ni32, with its lowest 32 atoms held, in a cell of 0.94 nm² by 22.5 Å, with a dipole correction. Its k-mesh is 2×2 shifted for structures and 3×3 for energies, which are extrapolated from a Gaussian smearing of 0.2 eV. Each energy had a search for lower electronic states. rev-vdW-DF2's also tested for a magnet, and the other methods have spin only where it found one. In a bond or a structure the slab's atoms are marked (s) and the layer's (l), and z is from the slab's highest atom under the layer alone. Atoms count as bonded within 1.22 times the sum of their covalent radii plus 0.1 Å, and hollows of different stacking aren't told apart. Wavenumbers are with the slab held still, so by the reduced mass the stretch of a bond to one of its atoms is too low, by up to about half where that atom is much the lighter. The layer is held still too, so the stretch of a heavy atom's bond to one of its light atoms can be several times too low. The layer's copies are spectators, and whatever the equation names is added to them. Every structure has that same count, which stay whole on the slab but are arranged anew, and its energy is taken against the layer alone, as its own search arranged it, which needn't be the lowest way. What is added can squeeze the spectators into the rest of a small cell, which can cost more than on a wide face at this coverage. Only a metal atom that is added, bare or in a complex, may bond to spectators, and not if one of its ligands is their like. Any other bond to one counts as another species, and so as another step. Whether such a layer would form, or last at a process's temperature, isn't tested here. Each reactant and product is at its lowest found, in a cell of its own with the whole layer. But NiCl2* was sought by landing the free molecule, so a lower form may lie behind a barrier. A path may pass through such a form, and the values still count from the given one.", "the_layer_alone_in_rev-vdW-DF2": {"copies_by_their_bonds": {"Cl to 2 Al and 1 Ni": 7}}, "search": "The learned potential PET-MAD began 18 scans and 40 guesses with the bonds half made, tried tops in 64 further arrangements of the spectators, and refined the lowest. DFT tried 2 of its lowest paths, and a lower one may exist. Moves between sites, of the spectators too, are taken to be faster than the step.", "known_errors": ["Against 15 barriers of small molecules on Ru, Rh, Ir and NiAl, derived from measurements (three are those of functionals that match molecular beams, one of them RPBE), the mean absolute error was 0.41 eV (46% of the mean size) in rev-vdW-DF2, 0.50 (55%) in r²SCAN+rVV10, 0.35 (39%) in optB88-vdW and 0.16 (18%) in RPBE. On average rev-vdW-DF2 put the 7 from the gas 0.56 eV (77%) too low, the 5 splittings on the surface 0.29 eV (31%) too low and the 3 recombinations 0.28 eV (22%) too high. In rev-vdW-DF2, 29 differences between them of over 0.2 eV (0.87 on average) were 58% off, and 86% had the right sign. So rev-vdW-DF2 missed our pass mark (0.2 eV and 25%, with differences under 50% off and 85% right in sign). RPBE met it. Trends between faces are barely tested. No measured case had a halogen, a precursor or a large ligand, or was on Mo or a silicide.", "In all 26 whole reactions that were checked against tabulated enthalpies (of metal halides, carbonyls and RuO₄), all four methods put the way from the gaseous precursor to the film too far uphill, by a mean 1.6 to 1.9 eV a molecule (47% to 57% of the mean size). Their spread doesn't show this error, and how it's shared among the steps is unknown.", "That check is of clean faces. Among spectators only two values were checked, water's binding among O on Ru and CO's barrier to burning among O on Rh (with 0.44 of a layer, against the measured 0.5), and the mean absolute error was 0.18 eV (20% of the mean size) in rev-vdW-DF2, 0.33 (37%) in r²SCAN+rVV10, 0.18 (21%) in optB88-vdW and 0.27 (30%) in RPBE. These are too few for a pass.", "A lower arrangement may exist. A fragment that is no step's reactant has seldom had such a start.", "Of 161 random states and tops on covered faces, a search twice as long from another seed found one lower by over 0.1 eV for 29 (18%), by 1.12 eV at most, and only a higher one for 25. It found one for 1 of the 2 that had none.", "In 14 random cases with no spin in the narrower cells, VASP's r²SCAN+rVV10 gave the saddles' heights over their two ends within 0.008 eV of this program's on average (1.0% of their mean size), and 0.04 eV at worst."], "outcome": "The top is a saddle that was converged on DFT's forces, with a negative curvature along its mode. DFT relaxations from its two sides gave the structures before and after it. Those could stop at 0.05 eV/Å, so either may be a shelf and no true minimum.", "top_above_the_reactants_eV": {"covered": {"rev-vdW-DF2": 0.34, "r²SCAN+rVV10": 0.44, "optB88-vdW": 0.3, "RPBE": 0.12, "range": "0.32 eV, 107% of their mean size (0.14 eV without RPBE)"}, "clean": {"rev-vdW-DF2": 0.23, "r²SCAN+rVV10": 0.2, "optB88-vdW": 0.23, "RPBE": 0.37}}, "top_above_the_free_molecule_eV": {"covered": {"rev-vdW-DF2": -1.92, "r²SCAN+rVV10": -1.53, "optB88-vdW": -1.96, "RPBE": -0.37, "range": "1.59 eV, 110% of their mean size (0.43 eV without RPBE)", "signs": "agree"}, "clean": {"rev-vdW-DF2": -2.87, "r²SCAN+rVV10": -2.56, "optB88-vdW": -2.86, "RPBE": -1.63}}, "top_above_the_products_eV": {"covered": {"rev-vdW-DF2": 1.01, "r²SCAN+rVV10": 1.1, "optB88-vdW": 0.99, "RPBE": 1.14, "range": "0.15 eV, 14% of their mean size (0.11 eV without RPBE)"}, "clean": {"rev-vdW-DF2": 0.09, "r²SCAN+rVV10": 0.09, "optB88-vdW": 0.08, "RPBE": 0.12}}, "reaction_energy_eV": {"covered": {"rev-vdW-DF2": -0.67, "r²SCAN+rVV10": -0.66, "optB88-vdW": -0.69, "RPBE": -1.01, "range": "0.35 eV, 46% of their mean size (0.03 eV without RPBE)", "signs": "agree"}, "clean": {"rev-vdW-DF2": 0.14, "r²SCAN+rVV10": 0.11, "optB88-vdW": 0.15, "RPBE": 0.25}}, "rise_of_the_top_from_the_clean_face_eV": {"rev-vdW-DF2": 0.94, "r²SCAN+rVV10": 1.03, "optB88-vdW": 0.9, "RPBE": 1.27, "range": "0.37 eV, 36% of their mean size (0.13 eV without RPBE)", "signs": "agree"}, "entrance": "PET-MAD pressed the molecule through the layer onto the slab and lifted it off in several ways, and DFT relaxed only the highest point of the lowest one or two, with the height of its centre held and springs that keep its bonds from stretching far, which can raise it. A point whose layer then moved by over 0.8 Å is passed over, so the easiest way in may be lower. It lay 3.8 Å from the slab, and at -0.51 eV against the free molecule in rev-vdW-DF2. So no clear barrier over the gas was seen, but the potential may hide one further in.", "rates": {"about": "By transition-state theory, at kT/h over the highest in free energy of the top and the two sides, with no tunnelling, diffusion or count of equivalent paths. Where two fragments meet, a constant is per site, and is to be multiplied by both coverages. The adsorbate's atoms vibrate harmonically on a rigid slab, with imaginary modes and those under 50 cm⁻¹ raised to that, which understates the entropy of what is loosely bound. They leave out the layer's own vibrations and the entropy of its arrangements.", "°C": [200, 300, 400], "forward": {"rev-vdW-DF2_zero_point_change_to_the_top_eV": -0.02, "rev-vdW-DF2_prefactor_over_the_top_at_300_°C_per_s": "1.1e+13", "log10_rate_constant_per_s": {"rev-vdW-DF2": [9.6, 10.2, 10.6], "r²SCAN+rVV10": [8.5, 9.3, 9.9], "optB88-vdW": [10.0, 10.5, 10.9], "RPBE": [11.9, 12.1, 12.3], "range": [3.4, 2.8, 2.4], "range_without_RPBE": [1.5, 1.2, 1.0]}}, "backward": {"rev-vdW-DF2_zero_point_change_to_the_top_eV": 0.0, "rev-vdW-DF2_prefactor_over_the_top_at_300_°C_per_s": "1.2e+12", "log10_rate_constant_per_s": {"rev-vdW-DF2": [1.3, 3.2, 4.5], "r²SCAN+rVV10": [0.4, 2.4, 3.8], "optB88-vdW": [1.5, 3.3, 4.6], "RPBE": [-0.1, 2.1, 3.6], "range": [1.6, 1.2, 1.0], "range_without_RPBE": [1.1, 0.9, 0.8]}}, "from_the_gas": {"about": "Of an ideal gas that is trapped at every collision, and then either leaves or takes this step, on 15 sites a nm². It assumes a free way to where the path begins, which may be a ready hole in the layer, so the real chance may be orders of magnitude lower.", "collisions_per_site_and_s_at_10_Pa": [7100.0, 6400.0, 5900.0], "log10_chance_per_collision_if_the_way_in_is_free": {"rev-vdW-DF2": [0.0, 0.0, 0.0], "r²SCAN+rVV10": [0.0, 0.0, 0.0], "optB88-vdW": [0.0, 0.0, 0.0], "RPBE": [-1.5, -2.0, -2.3], "range": [1.5, 2.0, 2.3], "range_without_RPBE": [0.0, 0.0, 0.0]}}}, "in_rev-vdW-DF2": {"apart": {"NiCl2*": "Ni to 1 Al and 1 Ni; Cl to 1 Al and 1 Ni; Cl to 1 Al", "NiCl*": "Ni to 2 Al and 1 Ni", "Cl*": "Cl to 2 Al and 1 Ni"}, "along_the_path": {"before": {"eV_against_the_top_on_the_structures_mesh": -0.15, "parting_Ni1–Cl2_Å": 2.31, "bonded": "Ni to 2 Al and 2 Ni; Cl to 1 Al"}, "top": {"eV_against_the_top_on_the_structures_mesh": 0.0, "parting_Ni1–Cl2_Å": 3.31, "bonded": "Ni to 2 Al and 2 Ni; Cl to 1 Al"}, "after": {"eV_against_the_top_on_the_structures_mesh": -0.07, "parting_Ni1–Cl2_Å": 3.41, "bonded": "Ni to 2 Al and 2 Ni; Cl to 2 Al and 1 Ni"}}, "at_the_top": {"bonds_to_the_slab_Å": {"Ni1–Ni(s)": [2.31, 2.39], "Ni1–Al(s)": [2.39, 2.42], "Cl2–Al(s)": [2.21]}, "own_bonds_Å": {"Ni1–Cl3": 2.08}, "bader_charge_e": -1.53, "bader_charges_e": {"Ni1": -0.33, "Cl2": -0.71, "Cl3": -0.48}, "work_function_eV": {"the_layer_alone": 5.04, "with_it": 6.1}, "wavenumbers_cm-1": "51 59 93 118 141 157 171 282 418", "to_the_nearest_spectators_Å": ["Ni1–Cl(l) 3.20", "Cl2–Cl(l) 3.37", "Ni1–Cl(l) 3.37"], "structure_Å": "Ni1 0.00 0.00 1.40; Cl2 -0.97 3.12 1.94; Cl3 0.31 0.05 3.45; Al(s) -1.65 1.11 0.02; Al(s) 1.52 -1.19 0.00; Ni(s) 0.86 1.22 -0.36; Ni(s) -0.99 -1.35 -0.30; Al(s) -0.07 3.51 -0.03; Cl(l) -2.25 -2.26 1.60; Cl(l) -4.19 4.13 1.90; Cl(l) 1.45 -3.03 1.69"}}, "doubts": ["Some of these results are doubtful; see the notes after them."], "notes_on_the_results": {"doubts": ["In rev-vdW-DF2 1 of 6 starts of NiCl2* didn't stay as they were. The lowest of those bonded to a spectator, or changed or pushed off one, 0.92 eV above the given state.", "On a rigid slab the saddle has no imaginary mode, so its lowest one is left out of the rates."]}, "run_times": ["a search for a fragment's layers with the learned potential PET-MAD (80 atoms): 1,263 s on 16 vCPUs (AMD EPYC).", "anneals by molecular dynamics, and relaxations with a learned potential, and not DFT (71 atoms): 109 s on one shared H100.", "relaxations with a learned potential, and not DFT (71 atoms): 2 s on one shared H100.", "rev-vdW-DF2 relaxation of a slab in our DFT code, 5 runs (71 atoms): 41 to 59 s each on 16 vCPUs (AMD EPYC, Intel Xeon).", "rev-vdW-DF2 single point on a slab in our DFT code, with a search for lower electronic states, 3 runs (71 to 74 atoms): 35 to 230 s each on 16 vCPUs (AMD EPYC, Intel Xeon).", "a search for a fragment's poses with the learned potential PET-MAD (67 atoms): 563 s on 16 vCPUs (AMD EPYC).", "a search for a step's saddles with the learned potential PET-MAD, 2 runs (67 to 74 atoms): 352 to 935 s each on 16 vCPUs (AMD EPYC).", "a search for a fragment's poses among spectators with the learned potential PET-MAD (74 atoms): 548 s on 16 vCPUs (Intel Xeon).", "rev-vdW-DF2 search for a saddle and its ends in our DFT code, with the learned potential PET-MAD choosing the steps (74 atoms): 685 s on 16 vCPUs (AMD EPYC).", "r²SCAN+rVV10 single point on a slab in our DFT code, with a search for lower electronic states, 2 runs (71 to 74 atoms): 92 to 96 s each on 16 vCPUs (AMD EPYC).", "optB88-vdW single point on a slab in our DFT code, with a search for lower electronic states, 2 runs (71 to 74 atoms): 33 to 40 s each on 16 vCPUs (AMD EPYC).", "RPBE single point on a slab in our DFT code, with a search for lower electronic states, 2 runs (71 to 74 atoms): 26 to 27 s each on 16 vCPUs (AMD EPYC).", "rev-vdW-DF2 force constants of an adsorbate by finite differences in our DFT code (74 atoms): 313 s on 16 vCPUs (Intel Xeon)."]}